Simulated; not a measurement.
{"formula": "YScAg2", "space_group": "P4/mmm", "property": "plasma frequency and Fermi velocity", "method": {"name": "r²SCAN", "program": "The DFT code and BoltzTraP2 26.3.1", "known_error": "In our tests on 28 metals, its plasma frequencies missed the measured ones by 13% in the median and were mostly too high, most of all in the magnets Fe and FeSn, at 1.7 and 2.6 times the measured."}, "notes": ["BoltzTraP2 interpolated the bands from 231 irreducible k-points. The sums over the Fermi surface are at 300 K, without spin–orbit coupling. The plasma frequency is Drude's, unscreened. All electrons are taken to have one mean free path λ, which isn't calculated. Correlations that make electrons heavier are left out."], "caution": "The crystal's structure or ground state is in some doubt; see the notes after the results.", "values": {"plasma_frequency_eV": 4.89, "rms_fermi_velocity_1e5_m_per_s": 5.77, "resistivity_times_mean_free_path_1e-16_ohm_m2": 12.2, "lowest_plasma_frequency_eV": 4.79, "highest_plasma_frequency_eV": 5.08, "resistivity_times_mean_free_path_along_best_axis_1e-16_ohm_m2": 11.0, "resistivity_times_mean_free_path_along_worst_axis_1e-16_ohm_m2": 12.9}, "structure": {"cell": {"a": 4.975, "c": 3.541}, "sites": [["Y", "1a", 0, 0, 0], ["Sc", "1c", 0.5, 0.5, 0], ["Ag", "2e", 0, 0.5, 0.5]], "relaxed_in": "r²SCAN", "starting_structure": "a calculated one from the Alexandria database"}, "ground_state": {"method": "r²SCAN", "program": "dft", "energy_above_hull_meV_per_atom": 25, "magnetic_order": "none"}, "notes_on_the_results": {"notes": ["The plasma frequency is 4.79 eV in the ab plane and 5.08 along c, with a root mean square of 4.89. On their own k-mesh, these sums have 0.60 states per eV and atom at the Fermi level.", "The resistivity times λ is 12.9 × 10⁻¹⁶ Ω m² in the ab plane and 11.0 along c, with a harmonic mean of 12.2.", "The remaining notes are on the crystal's structure and ground state.", "Another structure of this formula, one from Alexandria in space group P4/mmm too but with its atoms arranged differently, lies 17 meV per atom below the crystal."]}, "run_times": {"this_property": ["r²SCAN single point with band energies, 3 runs (4 atoms, 504 k-points): from 8 s (bands at 96 k-points) to 22 s (bands at 320 k-points) on 4 vCPUs (Intel Xeon), summing to 40 s.", "BoltzTraP2, band interpolation and Boltzmann transport, 2 runs (4 atoms, 4 bands): 8 s (96 irreducible k-points) and 8 s (231 irreducible k-points) on 4 vCPUs (Intel Xeon).", "Together these used 3.7 vCPU-minutes."]}}